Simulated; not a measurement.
{"material": "PbHf₀.₅Ti₀.₅O₃/LaAl₀.₅Sc₀.₅O₃ on PbHf₀.₅Ti₀.₅O₃(001)", "family": "junctions of perovskite oxides", "design": {"substrate": "PbHf0.5Ti0.5O3", "face": "001", "first": "PbHf0.5Ti0.5O3", "second": "LaAl0.5Sc0.5O3"}, "junction": "PbHf₀.₅Ti₀.₅O₃/LaAl₀.₅Sc₀.₅O₃ on PbHf₀.₅Ti₀.₅O₃(001)", "structure": "perovskite", "substrate": "PbHf₀.₅Ti₀.₅O₃", "face": "(001)", "method": {"program": "dft", "version": "0.2.0 for most permittivities and relaxations of superlattices", "settings": "PAW at 520 eV. Each layer is relaxed in r²SCAN as a strained bulk crystal. Its band edges are those of a dielectric-dependent hybrid, which is PBE0 with its share of exact exchange set once to the inverse of the layer's electronic permittivity in r²SCAN. r²SCAN adds the shifts from a finer k-mesh and from spin–orbit coupling. The potentials at the atoms of an r²SCAN superlattice line up the two layers, whose middles are held while the interfaces relax, and the barriers are the mean of its two interfaces'."}, "check_against_measurements": {"summary": "The barrier for holes was compared with five measured junctions (Schafranek et al., 2011; Treske et al., 2015; Baniecki et al., 2017; Kim et al., 2019; Hoffmann et al., 2026), which are too few for a verdict. Two of the five are photoemission values that their authors think 0.3 and 0.4 eV too small, and two more junctions were left out since laboratories disagree. Its mean error was 0.58 eV in a value, more than the measured values' mean size of 0.34 eV, and 0.43 eV in a change between two junctions, which beats predicting no change (0.73 eV) only through one of the five. Two barriers calculated as 1.1 eV were measured as 0.16 and 0.30 eV, and one calculated as −0.54 eV as 0.15 eV. HSE06, which hadn't been chosen beforehand, did better on the same five, with 0.37 eV in a value and 0.16 eV in a change. The barrier for electrons did worse than predicting no change, with a mean error of 1.2 eV on six junctions, whose values were derived from valence offsets and gaps, or from tunnelling fits that their authors call underestimates (Kim et al., 2017 and 2019; Cho et al., 2021). Alloys and the gaps are unchecked.", "properties": {"barrier for holes": {"bar": "missed, with too few cases, an error in a change of 0.43 eV, against a bar of 0.35 and 0.73 for predicting no change, and an error in a value of 0.58 eV, against a bar of 0.17", "least_change_taken_as_resolved": "0.75 eV"}}, "failed": {"barrier for electrons": "an error in a change of 0.83 eV, against a bar of 0.13 and 0.27 for predicting no change"}}, "warnings": "An alloy is one small ordered cell, the interfaces are undoped, and the atoms don't vibrate. Whether a layer could be grown, or would relax its strain, separate or take another structure, is untested. Each bulk layer keeps a centre of inversion, so a ferroelectric is calculated unpolarised. The superlattice's free planes can polarise. In five junctions with a titanate, barring their moves in the plane changed the r²SCAN line-up by up to 0.05 eV. Relaxed in the DFT code's r²SCAN, eleven alloys' lattice constants lay from 0.1% below to 0.8% above the interpolated ones, so an alloy's strains can be out by that much. Two B cations in equal amounts are in rock-salt order, whose gap may be far from a random alloy's. The layers share an AO plane at one interface and a BO₂ plane at the other, and the barriers are the mean of the two. Those planes leave no charge even where the cations' valences differ, so any electron gas is left out.", "definitions": "The barrier for electrons is the second layer's conduction edge less the first's, and that for holes is the first's valence edge less the second's. Of the four methods, the last is the result, and the only one that the check against measurements speaks of. The substrate only sets the lattice in the plane. Strain is positive under tension, against a lattice that in an alloy is interpolated linearly between calculated ones.", "barriers_from_the_first_layer_into_the_second_eV": {"r²SCAN": {"electrons": 1.747, "holes": 0.412}, "HSE06": {"electrons": 1.601, "holes": 0.731}, "dielectric-dependent hybrid": {"electrons": 1.867, "holes": 1.014}, "that hybrid with spin–orbit coupling": {"electrons": 1.928, "holes": 1.003}}, "calculated_alignment": "straddling (type I)", "layers": [{"material": "PbHf₀.₅Ti₀.₅O₃", "is_an_ordered_model_of_an_alloy": true, "strains_along_the_cell_vectors_in_the_plane_percent": [0.0, 0.0], "principal_strains_in_the_plane_percent": [0.0, 0.0], "strain_along_the_growth_percent": -0.2, "mean_bonds_A": {"Hf–O": 2.081, "Ti–O": 1.972}, "mean_B_O_B_angles_degrees": {"in the plane": 166.1, "across the plane": 164.0}, "electronic_permittivity_r2scan": 6.59, "share_of_exact_exchange": 0.152, "orbitals_of_the_edges_r2scan": {"valence": {"O 2p": 0.756, "Pb 6s": 0.239}, "conduction": {"O 2p": 0.011, "Hf 5d": 0.171, "Ti 3d": 0.789, "Pb 6p": 0.027}}, "gap_eV": {"r²SCAN": 2.512, "HSE06": 3.386, "dielectric-dependent hybrid": 3.323, "that hybrid with spin–orbit coupling": 3.279}, "structure_before_relaxing_A": {"symbols": ["O", "O", "O", "O", "O", "O", "O", "O", "O", "O", "O", "O", "Hf", "Ti", "Ti", "Hf", "Pb", "Pb", "Pb", "Pb"], "cell": [[5.689, 0.0, 0.0], [0.0, 5.689, 0.0], [0.0, 0.0, 8.046]], "positions": [[1.280025, 1.564475, -0.201137], [4.124525, 1.280025, 0.201137], [1.564475, 4.408975, -0.201137], [4.408975, 4.124525, 0.201137], [0.284469, 0.0, 2.0115], [2.560031, 2.8445, 2.0115], [1.280025, 1.564475, 4.224137], [4.124525, 1.280025, 3.821863], [1.564475, 4.408975, 4.224137], [4.408975, 4.124525, 3.821863], [-0.284469, 0.0, 6.0345], [3.128969, 2.8445, 6.0345], [0.0, 0.0, 0.0], [2.8445, 2.8445, 0.0], [0.0, 0.0, 4.023], [2.8445, 2.8445, 4.023], [2.8445, 0.0, 2.0115], [0.0, 2.8445, 2.0115], [2.8445, 0.0, 6.0345], [0.0, 2.8445, 6.0345]]}, "structure_after_relaxing_A": {"symbols": ["O", "O", "O", "O", "O", "O", "O", "O", "O", "O", "O", "O", "Hf", "Ti", "Ti", "Hf", "Pb", "Pb", "Pb", "Pb"], "cell": [[5.689, 0.0, 0.0], [0.0, 5.689, 0.0], [-0.022553, 0.0, 8.030297]], "positions": [[1.36097, 1.538021, 7.811075], [4.144676, 1.37769, 0.215646], [1.521771, 4.31131, 7.81465], [4.305477, 4.150979, 0.219222], [0.275411, 0.010045, 2.063815], [2.557813, 2.854545, 1.951334], [1.288899, 1.46681, 4.230794], [4.216746, 1.306479, 3.795927], [1.449701, 4.382521, 4.23437], [4.377548, 4.22219, 3.799502], [5.391036, -0.010045, 5.966482], [3.108635, 2.834455, 6.078963], [0.0, -0.0, -0.0], [2.8445, 2.8445, -0.0], [-0.011276, -0.0, 4.015148], [2.833224, 2.8445, 4.015148], [2.873501, -0.025236, 2.003128], [-0.040278, 2.819264, 2.01202], [2.792946, 0.025236, 6.027168], [0.017725, 2.869736, 6.018277]]}}, {"material": "LaAl₀.₅Sc₀.₅O₃", "is_an_ordered_model_of_an_alloy": true, "strains_along_the_cell_vectors_in_the_plane_percent": [2.54, 2.54], "principal_strains_in_the_plane_percent": [2.54, 2.54], "strain_along_the_growth_percent": -1.77, "mean_bonds_A": {"Al–O": 1.946, "Sc–O": 2.105}, "mean_B_O_B_angles_degrees": {"in the plane": 158.1, "across the plane": 153.5}, "electronic_permittivity_r2scan": 4.53, "share_of_exact_exchange": 0.221, "orbitals_of_the_edges_r2scan": {"valence": {"O 2p": 0.955, "La 5p": 0.02, "La 5d": 0.018}, "conduction": {"O 2p": 0.029, "Sc 3d": 0.375, "La 5d": 0.066, "La 4f": 0.526}}, "gap_eV": {"r²SCAN": 4.67, "HSE06": 5.718, "dielectric-dependent hybrid": 6.204, "that hybrid with spin–orbit coupling": 6.211}, "structure_before_relaxing_A": {"symbols": ["O", "O", "O", "O", "O", "O", "O", "O", "O", "O", "O", "O", "Al", "Sc", "Sc", "Al", "La", "La", "La", "La"], "cell": [[5.689, 0.0, 0.0], [0.0, 5.689, 0.0], [0.0, 0.0, 7.728739]], "positions": [[1.280025, 1.564475, -0.19322], [4.124525, 1.280025, 0.19322], [1.564475, 4.408975, -0.19322], [4.408975, 4.124525, 0.19322], [0.284448, 0.0, 1.932185], [2.560052, 2.8445, 1.932185], [1.280025, 1.564475, 4.057589], [4.124525, 1.280025, 3.671149], [1.564475, 4.408975, 4.057589], [4.408975, 4.124525, 3.671149], [-0.284448, 0.0, 5.796554], [3.128948, 2.8445, 5.796554], [0.0, 0.0, 0.0], [2.8445, 2.8445, 0.0], [0.0, 0.0, 3.864369], [2.8445, 2.8445, 3.864369], [2.8445, 0.0, 1.932185], [0.0, 2.8445, 1.932185], [2.8445, 0.0, 5.796554], [0.0, 2.8445, 5.796554]]}, "structure_after_relaxing_A": {"symbols": ["O", "O", "O", "O", "O", "O", "O", "O", "O", "O", "O", "O", "Al", "Sc", "Sc", "Al", "La", "La", "La", "La"], "cell": [[5.689, 0.0, 0.0], [0.0, 5.689, 0.0], [-0.000103, 0.0, 7.706861]], "positions": [[1.205246, 1.539264, 7.387134], [4.169696, 1.208554, 0.309967], [1.519202, 4.480446, 7.396895], [4.483651, 4.149736, 0.319728], [0.442351, 0.094704, 1.835034], [2.402098, 2.939204, 2.018397], [1.325144, 1.635946, 4.163397], [4.049797, 1.305236, 3.533703], [1.6391, 4.383764, 4.173158], [4.363753, 4.053054, 3.543464], [5.246546, -0.094704, 5.871827], [3.2868, 2.749796, 5.688464], [-0.0, 0.0, -0.0], [2.8445, 2.8445, 0.0], [-5.1e-05, 0.0, 3.853431], [2.844449, 2.8445, 3.853431], [2.873908, -0.163539, 1.930998], [-0.029459, 2.680961, 1.922433], [2.814989, 0.163539, 5.775864], [0.029356, 3.008039, 5.784428]]}}], "superlattice": {"thicknesses_A": {"LaAl₀.₅Sc₀.₅O₃": 21.2, "PbHf₀.₅Ti₀.₅O₃": 26.1}, "atoms_held": [1, 3, 6, 8, 11, 14, 17, 20, 23, 26, 29, 31, 34, 36, 39, 42, 45, 48, 51, 53, 56, 59, 63, 66, 70, 73, 76, 79, 82, 85, 89, 92, 95, 98, 102, 105, 108, 111, 115, 118], "structure_before_relaxing_A": {"symbols": ["O", "O", "O", "O", "O", "O", "O", "O", "O", "O", "O", "O", "O", "O", "O", "O", "O", "O", "O", "O", "O", "O", "O", "O", "O", "O", "O", "O", "O", "O", "O", "O", "O", "Al", "Al", "Al", "Sc", "Sc", "Sc", "Sc", "Sc", "Al", "Al", "Al", "La", "La", "La", "La", "La", "La", "La", "La", "La", "La", "La", "O", "O", "O", "O", "O", "O", "O", "O", "O", "O", "O", "O", "O", "O", "O", "O", "O", "O", "O", "O", "O", "O", "O", "O", "O", "O", "O", "O", "O", "O", "O", "O", "O", "O", "O", "O", "O", "O", "O", "Hf", "Hf", "Hf", "Ti", "Ti", "Ti", "Ti", "Ti", "Ti", "Ti", "Hf", "Hf", "Hf", "Pb", "Pb", "Pb", "Pb", "Pb", "Pb", "Pb", "Pb", "Pb", "Pb", "Pb", "Pb", "Pb"], "cell": [[5.689, 0.0, 0.0], [0.0, 5.689, 0.0], [-0.07358, 0.0, 47.292333]], "positions": [[1.131768, 1.539264, 46.972606], [1.205246, 1.539264, 7.387134], [1.205143, 1.539264, 15.093995], [4.169593, 1.208554, 8.016828], [4.16949, 1.208554, 15.723689], [1.445724, 4.480446, 46.982367], [1.519202, 4.480446, 7.396895], [1.519099, 4.480446, 15.103756], [4.483548, 4.149736, 8.026589], [4.483445, 4.149736, 15.73345], [0.442351, 0.094704, 1.835034], [0.442248, 0.094704, 9.541895], [0.442145, 0.094704, 17.248756], [2.402098, 2.939204, 2.018397], [2.401995, 2.939204, 9.725258], [2.401892, 2.939204, 17.432119], [1.325144, 1.635946, 4.163397], [1.325041, 1.635946, 11.870258], [1.324938, 1.635946, 19.577119], [4.049797, 1.305236, 3.533703], [4.049694, 1.305236, 11.240564], [4.049591, 1.305236, 18.947425], [1.6391, 4.383764, 4.173158], [1.638997, 4.383764, 11.880019], [1.638894, 4.383764, 19.58688], [4.363753, 4.053054, 3.543464], [4.36365, 4.053054, 11.250325], [4.363547, 4.053054, 18.957186], [5.246546, 5.594296, 5.871827], [5.246443, 5.594296, 13.578688], [3.2868, 2.749796, 5.688464], [3.286697, 2.749796, 13.395325], [3.286594, 2.749796, 21.102186], [-0.0, 0.0, -0.0], [-0.000103, 0.0, 7.706861], [-0.000206, 0.0, 15.413722], [2.844397, 2.8445, 7.706861], [2.844294, 2.8445, 15.413722], [-5.1e-05, 0.0, 3.853431], [-0.000154, 0.0, 11.560292], [-0.000257, 0.0, 19.267153], [2.844449, 2.8445, 3.853431], [2.844346, 2.8445, 11.560292], [2.844243, 2.8445, 19.267153], [2.873908, 5.525461, 1.930998], [2.873805, 5.525461, 9.637859], [2.873702, 5.525461, 17.34472], [5.659541, 2.680961, 1.922433], [5.659438, 2.680961, 9.629294], [5.659335, 2.680961, 17.336155], [2.814989, 0.163539, 5.775864], [2.814886, 0.163539, 13.482725], [0.029356, 3.008039, 5.784428], [0.029253, 3.008039, 13.491289], [0.02915, 3.008039, 21.19815], [1.377601, 1.538021, 22.98222], [1.355048, 1.538021, 31.012517], [1.332495, 1.538021, 39.042814], [4.138754, 1.37769, 23.417088], [4.116201, 1.37769, 31.447385], [4.093648, 1.37769, 39.477682], [4.144676, 1.37769, 0.215646], [1.538402, 4.31131, 22.985795], [1.515849, 4.31131, 31.016092], [1.493296, 4.31131, 39.046389], [4.299555, 4.150979, 23.420664], [4.277002, 4.150979, 31.450961], [4.254449, 4.150979, 39.481258], [4.305477, 4.150979, 0.219222], [0.269489, 0.010045, 25.265257], [0.246936, 0.010045, 33.295554], [0.224383, 0.010045, 41.325851], [2.551891, 2.854545, 25.152776], [2.529338, 2.854545, 33.183073], [2.506785, 2.854545, 41.21337], [1.282977, 1.46681, 27.432236], [1.260424, 1.46681, 35.462533], [1.237871, 1.46681, 43.49283], [4.210824, 1.306479, 26.997369], [4.188271, 1.306479, 35.027666], [4.165718, 1.306479, 43.057963], [1.443779, 4.382521, 27.435812], [1.421226, 4.382521, 35.466109], [1.398673, 4.382521, 43.496406], [4.371626, 4.22219, 27.000944], [4.349073, 4.22219, 35.031241], [4.32652, 4.22219, 43.061538], [5.407667, 5.678955, 21.137627], [5.385114, 5.678955, 29.167924], [5.362561, 5.678955, 37.198221], [5.340008, 5.678955, 45.228518], [3.102713, 2.834455, 29.280405], [3.08016, 2.834455, 37.310702], [3.057607, 2.834455, 45.340999], [-0.005922, 0.0, 23.201442], [-0.028475, 0.0, 31.231739], [-0.051028, 0.0, 39.262036], [2.838578, 2.8445, 23.201442], [2.816025, 2.8445, 31.231739], [2.793472, 2.8445, 39.262036], [2.8445, 2.8445, 0.0], [-0.017198, 0.0, 27.21659], [-0.039751, 0.0, 35.246887], [-0.062304, 0.0, 43.277184], [2.827302, 2.8445, 27.21659], [2.804749, 2.8445, 35.246887], [2.782196, 2.8445, 43.277184], [2.867579, 5.663764, 25.20457], [2.845026, 5.663764, 33.234867], [2.822473, 5.663764, 41.265164], [5.6428, 2.819264, 25.213462], [5.620247, 2.819264, 33.243759], [5.597694, 2.819264, 41.274056], [2.809577, 0.025236, 21.198313], [2.787024, 0.025236, 29.22861], [2.764471, 0.025236, 37.258907], [2.741918, 0.025236, 45.289204], [0.011803, 2.869736, 29.219719], [-0.01075, 2.869736, 37.250016], [-0.033303, 2.869736, 45.280313]]}, "structure_after_relaxing_A": {"symbols": ["O", "O", "O", "O", "O", "O", "O", "O", "O", "O", "O", "O", "O", "O", "O", "O", "O", "O", "O", "O", "O", "O", "O", "O", "O", "O", "O", "O", "O", "O", "O", "O", "O", "Al", "Al", "Al", "Sc", "Sc", "Sc", "Sc", "Sc", "Al", "Al", "Al", "La", "La", "La", "La", "La", "La", "La", "La", "La", "La", "La", "O", "O", "O", "O", "O", "O", "O", "O", "O", "O", "O", "O", "O", "O", "O", "O", "O", "O", "O", "O", "O", "O", "O", "O", "O", "O", "O", "O", "O", "O", "O", "O", "O", "O", "O", "O", "O", "O", "O", "Hf", "Hf", "Hf", "Ti", "Ti", "Ti", "Ti", "Ti", "Ti", "Ti", "Hf", "Hf", "Hf", "Pb", "Pb", "Pb", "Pb", "Pb", "Pb", "Pb", "Pb", "Pb", "Pb", "Pb", "Pb", "Pb"], "cell": [[5.689, 0.0, 0.0], [0.0, 5.689, 0.0], [-0.07358, 0.0, 47.292333]], "positions": [[1.440095, 1.303748, 47.226367], [1.205246, 1.539264, 7.387134], [1.197057, 1.546072, 15.082611], [4.169593, 1.208554, 8.016828], [4.160299, 1.202212, 15.717389], [1.310681, 4.150693, 47.178418], [1.519202, 4.480446, 7.396895], [1.521132, 4.48779, 15.112534], [4.483548, 4.149736, 8.026589], [4.481916, 4.153947, 15.73403], [0.339605, -0.06665, 1.815786], [0.442248, 0.094704, 9.541895], [0.430527, 0.109788, 17.233786], [2.509338, 2.874938, 1.953426], [2.401995, 2.939204, 9.725258], [2.415728, 2.901528, 17.409893], [1.301855, 1.661757, 4.081558], [1.325041, 1.635946, 11.870258], [1.298669, 1.652731, 19.544339], [4.014745, 1.270502, 3.540179], [4.049694, 1.305236, 11.240564], [4.059596, 1.351749, 18.990548], [1.673671, 4.395501, 4.107408], [1.638997, 4.383764, 11.880019], [1.567609, 4.310092, 19.486041], [4.399627, 4.006976, 3.555279], [4.36365, 4.053054, 11.250325], [4.33125, 4.055309, 18.959123], [5.257233, 5.589445, 5.858524], [5.246443, 5.594296, 13.578688], [3.269928, 2.740978, 5.67886], [3.286697, 2.749796, 13.395325], [3.206307, 2.823223, 21.202559], [0.023973, 0.056263, -0.013069], [-0.000103, 0.0, 7.706861], [-0.005278, 0.008275, 15.405942], [2.844397, 2.8445, 7.706861], [2.846334, 2.844625, 15.409637], [-0.01782, 0.016377, 3.826248], [-0.000154, 0.0, 11.560292], [0.002802, -0.004389, 19.233887], [2.866792, 2.852816, 3.835327], [2.844346, 2.8445, 11.560292], [2.817087, 2.850023, 19.254968], [2.835044, 5.648644, 1.85974], [2.873805, 5.525461, 9.637859], [2.870363, 5.535232, 17.346507], [5.668627, 2.824413, 1.858303], [5.659438, 2.680961, 9.629294], [5.669905, 2.701861, 17.335076], [2.814137, 0.16567, 5.755703], [2.814886, 0.163539, 13.482725], [0.031833, 3.016872, 5.764188], [0.029253, 3.008039, 13.491289], [0.025696, 3.003034, 21.150058], [1.310309, 1.57266, 22.864501], [1.355048, 1.538021, 31.012517], [1.336529, 1.50799, 39.066001], [4.099516, 1.329139, 23.35843], [4.116201, 1.37769, 31.447385], [4.041837, 1.306109, 39.435918], [4.323961, 1.372231, 0.298819], [1.489739, 4.242462, 22.967741], [1.515849, 4.31131, 31.016092], [1.487538, 4.275209, 39.102287], [4.352202, 4.0624, 23.380073], [4.277002, 4.150979, 31.450961], [4.288487, 4.088163, 39.451557], [4.230727, 4.222532, 0.251835], [0.217198, -0.105943, 25.275455], [0.246936, 0.010045, 33.295554], [0.129769, -0.115095, 41.370731], [2.582983, 2.709602, 25.140117], [2.529338, 2.854545, 33.183073], [2.589481, 2.724376, 41.259496], [1.330915, 1.383973, 27.413935], [1.260424, 1.46681, 35.462533], [1.344905, 1.312151, 43.491068], [4.199911, 1.272573, 27.032499], [4.188271, 1.306479, 35.027666], [4.190895, 1.283187, 43.206028], [1.377612, 4.297412, 27.425885], [1.421226, 4.382521, 35.466109], [1.283109, 4.232596, 43.50716], [4.37031, 4.194228, 27.039859], [4.349073, 4.22219, 35.031241], [4.302527, 4.206681, 43.228464], [5.358733, 5.510624, 21.239825], [5.39046, 5.618004, 29.172716], [5.362561, 5.678955, 37.198221], [5.437916, 5.59081, 45.402768], [3.091051, 2.753667, 29.273766], [3.08016, 2.834455, 37.310702], [2.981983, 2.7031, 45.397296], [0.00475, 0.07204, 23.223131], [-0.028475, 0.0, 31.231739], [-0.056747, 0.045695, 39.282123], [2.869391, 2.921128, 23.11063], [2.816025, 2.8445, 31.231739], [2.812313, 2.888957, 39.255559], [2.795082, 2.864643, 0.016434], [-0.013024, 0.063532, 27.238089], [-0.039751, 0.0, 35.246887], [-0.061178, 0.083968, 43.40517], [2.830877, 2.912143, 27.203459], [2.804749, 2.8445, 35.246887], [2.774608, 2.902576, 43.320081], [2.895769, 5.937901, 25.207434], [2.845026, 5.663764, 33.234867], [2.812006, 5.926808, 41.29977], [5.681333, 3.063065, 25.232085], [5.620247, 2.819264, 33.243759], [5.621849, 3.12061, 41.362087], [2.813443, 0.167589, 21.085984], [2.800162, 0.174658, 29.234065], [2.764471, 0.025236, 37.258907], [2.769478, 0.214718, 45.384362], [0.006412, 3.010929, 29.211372], [-0.01075, 2.869736, 37.250016], [-0.084667, 3.142705, 45.339715]]}}, "run_times": ["r²SCAN relaxation of a strained layer in the DFT code, 4 runs (20 atoms): 32 to 155 s each on 16 vCPUs (AMD EPYC, Intel Xeon).", "r²SCAN bands and permittivity of a strained layer in the DFT code, 2 runs (20 atoms): 95 to 122 s each on 16 vCPUs (AMD EPYC, Intel Xeon).", "r²SCAN, HSE06, dielectric-dependent hybrid and spin–orbit levels of a strained layer in the DFT code, 2 runs (20 atoms): 153 to 215 s each on 16 vCPUs (AMD EPYC, Intel Xeon).", "r²SCAN relaxation of the superlattice (120 atoms): 800 s on 16 vCPUs (Intel Xeon)."]}